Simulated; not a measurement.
{"formula": "CaO", "space_group": "Fm-3m", "property": "the elastic constants, and the bulk, shear and Young's moduli, in a hybrid", "method": {"name": "small strains in a hybrid, starting from the crystal as relaxed in B3LYP", "program": "dft", "run_in": "B3LYP", "as_run": ["The DFT code strained the relaxed crystal in B3LYP. Its stresses are corrected for a coarse k-mesh by runs of r²SCAN."], "in_general": "The crystal is strained slightly along each independent direction, in the hybrid that relaxed it and its own magnetic order. Each cell's atoms are relaxed on a coarse k-mesh, and r²SCAN's change of stress on a fine one corrects for that, except in a magnetic or correlated insulator, or where a strain nearly closes r²SCAN's gap. The moduli are Hill's means at 0 K. The DFT code relaxes the crystal and each strained cell's atoms, and gives the stresses. Our own scripts combine them and fit the constants."}, "notes": ["The DFT code strained the relaxed crystal in B3LYP. Its stresses are corrected for a coarse k-mesh by runs of r²SCAN."], "values": {"bulk_modulus_in_GPa": 111, "shear_modulus_in_GPa": 78, "Young's_modulus_in_GPa": 190}, "structure": {"cell": {"a": 4.832}, "sites": [["Ca", "4a", 0, 0, 0], ["O", "4b", 0.5, 0.5, 0.5]], "relaxed_in": "B3LYP", "starting_structure": "a measured one from the Crystallography Open Database"}, "notes_on_the_results": {"notes": ["Elastic constants in GPa (atoms relaxed under strains of about 1%): C₁₁ = 210, C₁₂ = 61.4, C₄₄ = 80.9.", "A polycrystal, by Hill's mean: bulk modulus 111 GPa, shear modulus 78.2 GPa, Young's modulus 190 GPa, Poisson's ratio 0.21.", "Held at the hybrid's lattice and not its own, and with its atoms relaxed, r²SCAN gives a bulk modulus of 106 GPa and a shear modulus of 77.6 GPa."]}, "run_times": {"this_calculation": ["r²SCAN relaxation in a fixed cell for the elastic constants, 3 runs (2 atoms, 9×9×9 k-mesh, 1 step): 2 to 4 s each on 4 vCPUs (AMD EPYC), summing to 10 s.", "B3LYP relaxation in a fixed cell for the elastic constants, 2 runs (2 atoms, 5×5×5 k-mesh, 1 step): 6 s each on 16 vCPUs (AMD EPYC).", "r²SCAN single point for the elastic constants, 4 runs (2 atoms): from 1 s (5×5×5 k-mesh) to 3 s (9×9×9 k-mesh) on 4 vCPUs (AMD EPYC), summing to 8 s.", "Together these used 4.4 vCPU-minutes."]}}